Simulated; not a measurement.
{"formula": "Sr3Ga4Al2", "space_group": "P-6m2", "property": "optical response and colour of a metal", "method": {"name": "r²SCAN", "program": "dft", "known_error": "In our tests on 21 metals, its reflectance near 633 nm missed the measured one by 4 percentage points in the median, but by 19 to 28 in copper, TiN and AuAl₂, and in an earlier test by 38 in VN."}, "notes": ["The spectrum is that of independent particles, without local fields or spin–orbit coupling. The free electrons' damping isn't calculated, but taken as 0.1 eV. The transitions between bands are smeared by 0.1 eV, and their lifetimes, which would smooth peaks and dips, are left out.", "A reflectance is a flat surface's at normal incidence, and the colour is that of its mirror reflection in daylight. They and ε are means over polarisations. The film is free-standing and has that mean ε, and the sunlight is AM1.5G. The sphere is far smaller than the wavelength, and a value for a range is a mean over photon energy. The dip is the lowest clear local minimum from 390 to 750 nm, and its place is only rough.", "The lowest plasmon is taken as the first energy at which ε₁ rises through zero with an ε₂ under 2, or under 5 if that zero is sharp. The strongest peak of energy loss can lie far higher. Over 8 eV ε₁ often grazes zero, so the plasmon can be many eV wide, and another zero could have counted. Its energy hasn't been tested against measurement."], "structure": {"cell": {"a": 4.373, "c": 28.793}, "sites": [["Sr", "2g", 0, 0, 0.0823], ["Sr", "2g", 0, 0, 0.25], ["Sr", "2g", 0, 0, 0.4146], ["Ga", "1c", "1/3", "2/3", 0], ["Ga", "1e", "2/3", "1/3", 0], ["Ga", "2h", "1/3", "2/3", 0.1661], ["Ga", "2h", "1/3", "2/3", 0.3327], ["Ga", "2i", "2/3", "1/3", 0.332], ["Al", "1d", "1/3", "2/3", 0.5], ["Al", "1f", "2/3", "1/3", 0.5], ["Al", "2i", "2/3", "1/3", 0.1662]], "relaxed_in": "r²SCAN", "starting_structure": "a calculated one from the Alexandria database"}, "values": {"unscreened_plasma_energy_of_free_electrons_eV": 3.58, "least_unscreened_plasma_energy_over_polarisations_eV": 2.47, "polarisation_of_plasmon_and_onset": "across c", "lowest_plasmon_eV": 11.6, "interband_onset_eV": null, "reflectance_percent": {"450 nm": 40, "550 nm": 37, "633 nm": 51, "650 nm": 51}, "permittivity_at_633_nm": {"ε1": -2.4, "ε2": 13}, "dip_in_reflectance": {"wavelength_nm": 510, "reflectance_percent": 30}, "interband_ε2": {"0.5 eV": 19, "0.75 eV": 20, "1 eV": 15, "1.25 eV": 12, "1.5 eV": 20, "2 eV": 12, "3 eV": 15, "5 eV": 5.9}, "plasmonic_quality_−ε1/ε2_at_633_nm": 0.18, "colour_CIELAB": {"L*": 69, "a*": 16, "b*": 1, "C*": 16}, "sunlight_absorbed_by_an_opaque_piece_percent": 52, "daylight_through_a_10_nm_film_percent": 45, "width_of_hyperbolic_range_eV": 0.0, "absorption_of_a_small_sphere_in_water_um2_per_um3": {"400 to 700 nm": 16, "700 to 1350 nm": 5.4}, "mean_interband_ε2_from_800_to_2500_nm": 17}, "ground_state": {"method": "r²SCAN", "program": "dft", "energy_above_hull_meV_per_atom": 13, "magnetic_order": "none"}, "notes_on_the_results": {"notes": ["The free electrons' plasma energy is 3.58 eV (4.0 across c and 2.5 along c). The plasmon is given for light polarised across c, where the crystal conducts best. That polarisation's ε₁ first rises through zero at 1.17 eV, but with an ε₂ of 17 that is too damped to count as a plasmon. The lowest zero that is sharp, or has little loss, is the plasmon at 11.60 eV. By axis, the lowest plasmons are: none under 8 eV (a zero at 1.17 eV is too damped) across c and 0.79 eV along c.", "Up to 8 eV, the mean ε₂ of the transitions between bands has local peaks of 20 at 1.5 eV and 15 at 3.0 eV. For light polarised across c, the ε₂ of the transitions between bands is already over 1 at 0.3 eV, the lowest energy that is looked at, so no onset is given. A clear window, in which it stays under 1 just above the plasmon, is looked for only where the plasmon lies under 5 eV.", "At 633 nm, by axis, ε is −5.3 + 15i across c and 3.5 + 10i along c. Depending on the polarisation, it reflects 57% across c and 37% along c, a contrast of 20 points.", "Between 0.5 and 5 eV, a small sphere of it in water absorbs with its most prominent peak at 2.24 eV, where its cross-section for each volume is 25 μm² per μm³ and ε is −1.3 + 8.0i for the polarisation that absorbs most. By 5 eV that cross-section has risen further, to 106. The sphere's plasmon needs ε₁ near −3.5 and a small ε₂.", "From 2.95 eV to 4.90 eV, ε₁ is negative for one polarisation and positive for another, and that is the widest of several such stretches. But to count as hyperbolic it has to be larger in size than ε₂ in both, and no such range is 0.05 eV wide. Within that stretch it comes nearest at 3.52 eV, where ε is −7.1 + 10i across c and 6.6 + 9.5i along c."]}, "run_times": {"this_property": ["r²SCAN single point with independent-particle optics (18 atoms, 200 k-points, 252 bands, k·p interpolation between the k-points): 4.8 min on 4 vCPUs (AMD EPYC)."]}}